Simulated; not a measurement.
{"property": "core-level binding energies and their shifts (XPS)", "surface": "bare β-Si₃N₄(10-10)", "species": "SiH2Cl2 (dichlorosilane), after a reaction on the surface. It is split into ClH2Si (bonded to the surface's N) and Cl (bonded to the surface's Si). Within the adsorbate 1 Si–Cl bond opened.", "structure_from": "r²SCAN+rVV10 in our DFT code relaxed it, after a search with a learned potential. That search was for the whole adsorbate and met this product on the way, so other products may lie lower, and the barrier to it wasn't calculated. In that functional it lies at -4.17 eV from the clean slab and the free adsorbate.", "series": ["Core levels of the products of the adsorption of the chlorosilanes on bare β-Si₃N₄(10-10), changing the number of Cl"], "slab": "The slab was cut from the bulk crystal, with six planes of Si. Its lowest layers are held at the bulk's places, and their cut bonds are capped with H. Its top was annealed with the learned potential PET-MAD-S 1.6, and r²SCAN+rVV10 then chose among several forms. Here its cell has 37 Si, 48 N, 14 H and 2 Cl in all, on 1.32 nm², which makes 0.76 of the added species per nm². This is the cleaved face, on which half of the threefold Si atoms have sunk towards a fourth N. It has states in the gap.", "definition": "A binding energy is the energy that takes one electron out of that atom's core shell, with the other electrons relaxed and the nuclei held, as in the main line of an X-ray photoelectron spectrum (XPS). It counts from the clean face's vacuum level, with the substrate's own lines held where they are on the clean face, as spectra are aligned in practice. A measured spectrum counts from the sample's Fermi level, and so lies several eV lower, so it's the distances between the lines here, the substrate's included, that compare with one. A shift is this line less the other, so that a positive one is a higher binding energy. Its initial-state part is the change in the depth of the shell's Kohn–Sham level without a hole, and its final-state part is the rest, which is negative where the hole is better screened. Satellites, multiplets and vibrations are left out.", "method": "Plane-wave PAW DFT in VASP 6.6.1, in r²SCAN, HSE06 and PBEsol, all on that one structure, with a cutoff of 450 eV, real-space projectors, Gaussian smearing of 0.05 eV, the Γ point, and the Coulomb kernel cut off across the vacuum. The PAW files are Si_GW, N_GW, H and Cl_GW. Each energy is the difference of two self-consistent total energies, with and without the hole (ΔSCF). The hole is spherical and has no spin, and the rest of the core is frozen. The runs have no spin. The electron leaves the slab. Our own classical correction turns the thin slab, with a hole in every cell, into a thick solid with one hole. It treats the hole as a charge in a layered dielectric (after Komsa and Pasquarello, Phys. Rev. Lett. 110, 095505, 2013), whose permittivity is the slab's own answer to a field in r²SCAN. With a hole the bands' fillings are held, with few or no empty bands, so VASP's warnings of too few bands and of their order are expected. The energy is minimised until a step gains under 3 meV, or for at most 16 steps (twice, if those still gain over 30), in PBEsol from the ground state's orbitals, and then in each other functional from the last one's. That aims at the state which grows out of the ground state, though where the hole pulls an empty level down, electrons can drift into it. Charges are Bader's, from critic2, and count the hole's own. They're only a rough guide to a shift, since a hole makes its atom's basin swell, and the border between two atoms of one element moves easily. So a species' gain of Bader electrons overstates what the hole draws from the slab, most of all where its atom is bonded to the surface. A bond here is a distance within about 0.4 Å of the sum of two covalent radii. For H that is 0.3 Å, so a line's fragment may be named without an H that bridges to the surface.", "scale": "The calculation gives only differences, so each functional is made to match one measured line of each element, which no shift depends on: Si 2p3/2 at 107.1 eV in SiH4 gas (our estimate from the 107.3 eV that Ozaki et al., 2016 give for Si 2p, which we take for the doublet's centre); Cl 2p3/2 at 207.39 eV in HCl gas (as given by Beach, 1985); N 1s at 405.52 eV in NH3 gas (as given by Jana and Herbert, 2023).", "known_errors": "Our lab check was on OH, water and small molecules on oxides, half of them on TiO₂. r²SCAN missed 14 measured shifts between two lines of one element in one sample by 0.30 eV on average, or 11% of their mean size (HSE06 by 0.31 eV and PBEsol by 0.29 eV), and by 1.1 at most, and had the right sign in 14 of the 14 of 0.2 eV or more. It missed 4 distances between lines of unlike elements by 0.34 eV on average, or 0.16% (HSE06 by 0.26 eV and PBEsol by 0.53 eV), and by 0.5 at most. That met our own marks. It had no case like this one, with such a species on this sort of substrate, so these values' errors may be larger. On the molecules by which we chose the PAW files, r²SCAN's shifts differed on average from those of all-electron PySCF, whose whole core relaxes, by 0.18 eV for Si (7%; 6 molecules; 0.11 eV in the final-state part alone), 0.09 eV for Cl (3%; 7 molecules; 0.03 eV in the final-state part alone) and 0.04 eV for N (1%; 8 molecules; 0.02 eV in the final-state part alone). In tests on a few insulators and semiconductors, a line moved by 0.03 eV on average and 0.16 at most with the holes twice as far apart, at the same coverage (21 holes, in PBEsol); by 0.03 eV on average and 0.10 at most with a thicker slab (9 holes, in PBEsol); by 0.01 eV on average and 0.08 at most with a finer k-mesh (15 holes, in PBEsol); by 0.03 eV on average and 0.13 at most with a cutoff of 600 eV and exact projectors (9 holes, in r²SCAN). Between our thin slabs of one compound, the distance of the substrate's own lines from each other varies by up to about 0.4 eV (0.7 in SrTiO₃). No shift of a surface species from a free molecule was checked against measurements, and such a one also has the error of the face's vacuum level. The lines are for this coverage, and include the field of the species in the other cells. In three PBEsol tests outside metals, a quarter of the coverage moved a line by 0.14 to 0.37 eV, or 14 to 27% of the species' change to the vacuum level. A line also depends on its structure: bonds 0.02 Å shorter moved one molecule's Hf 4f by 0.22 eV.", "substrate": {"about": "Its own lines are of a hole on one atom near the clean slab's middle, which is only 2 Å under its outermost atoms, moved by their initial-state shifts to the mean of that element's atoms there.", "binding_energy_eV": {"Si 2p3/2": {"r²SCAN": 107.39, "HSE06": 107.44, "PBEsol": 107.27}, "N 1s": {"r²SCAN": 403.51, "HSE06": 403.59, "PBEsol": 403.66}}, "standard_deviation_of_those_atoms'_levels_in_r²SCAN_eV": {"Si": 0.34, "N": 0.62}, "electronic_permittivity_in_the_slab's_middle_in_r²SCAN": 4.0, "change_of_the_vacuum_level_from_the_clean_face's_in_r²SCAN_eV": -0.02}, "lines": [{"line": "Si 2p3/2", "atom": "Si1", "which_is": "Si in ClH2Si, bonded to 2 H and Cl, and to N of the surface", "atoms_like_it_with_itself": 1, "bond_lengths_ang": {"H": [1.47, 1.47], "Cl": [2.07], "surface N": [1.74]}, "height_over_the_clean_face's_outermost_heavy_atom_ang": 1.7, "binding_energy_eV": {"r²SCAN": 107.21, "HSE06": 107.25, "PBEsol": 107.1}, "shifts": [{"from": "the substrate's own line", "eV": {"r²SCAN": -0.18, "HSE06": -0.18, "PBEsol": -0.17}, "initial-state_part_in_r²SCAN_eV": -0.52, "final-state_part_in_r²SCAN_eV": 0.34}, {"from": "free SiH2Cl2's Si bonded to 2 H and 2 Cl", "eV": {"r²SCAN": -1.64, "HSE06": -1.63, "PBEsol": -1.64}, "initial-state_part_in_r²SCAN_eV": -0.33, "final-state_part_in_r²SCAN_eV": -1.31}], "in_r²SCAN": {"bader_charge_without_and_with_the_hole_e": [2.8, 2.24], "species'_gain_of_bader_electrons_with_the_hole": 0.35, "correction_for_the_hole's_images_already_included_eV": 2.2}}, {"line": "Cl 2p3/2", "atom": "Cl2", "which_is": "Cl, bonded to Si of the surface", "atoms_like_it_with_itself": 1, "bond_lengths_ang": {"surface Si": [2.04]}, "height_over_the_clean_face's_outermost_heavy_atom_ang": 2.5, "binding_energy_eV": {"r²SCAN": 205.38, "HSE06": 205.39, "PBEsol": 205.37}, "shifts": [{"from": "free SiH2Cl2's Cl bonded to Si", "eV": {"r²SCAN": -1.07, "HSE06": -1.05, "PBEsol": -1.09}, "initial-state_part_in_r²SCAN_eV": 0.23, "final-state_part_in_r²SCAN_eV": -1.3}], "in_r²SCAN": {"bader_charge_without_and_with_the_hole_e": [-0.76, 0.02], "species'_gain_of_bader_electrons_with_the_hole": 0.21, "correction_for_the_hole's_images_already_included_eV": 2.23}}, {"line": "Cl 2p3/2", "atom": "Cl3", "which_is": "Cl in ClH2Si, bonded to Si", "atoms_like_it_with_itself": 1, "bond_lengths_ang": {"Si": [2.07]}, "height_over_the_clean_face's_outermost_heavy_atom_ang": 2.6, "binding_energy_eV": {"r²SCAN": 205.43, "HSE06": 205.41, "PBEsol": 205.4}, "shifts": [{"from": "free SiH2Cl2's Cl bonded to Si", "eV": {"r²SCAN": -1.02, "HSE06": -1.02, "PBEsol": -1.05}, "initial-state_part_in_r²SCAN_eV": 0.2, "final-state_part_in_r²SCAN_eV": -1.22}], "in_r²SCAN": {"bader_charge_without_and_with_the_hole_e": [-0.77, 0.02], "species'_gain_of_bader_electrons_with_the_hole": 0.14, "correction_for_the_hole's_images_already_included_eV": 2.3}}, {"line": "N 1s", "atom": "N4", "which_is": "surface N bonded to 2 Si, and to Si of the species", "atoms_like_it_with_itself": 1, "bond_lengths_ang": {"Si": [1.7, 1.72], "species Si": [1.74]}, "height_over_the_clean_face's_outermost_heavy_atom_ang": 0.0, "binding_energy_eV": {"r²SCAN": 403.17, "HSE06": 403.22, "PBEsol": 403.3}, "shifts": [{"from": "the substrate's own line", "eV": {"r²SCAN": -0.34, "HSE06": -0.37, "PBEsol": -0.36}, "initial-state_part_in_r²SCAN_eV": -0.48, "final-state_part_in_r²SCAN_eV": 0.14}], "in_r²SCAN": {"bader_charge_without_and_with_the_hole_e": [-2.3, -1.73], "correction_for_the_hole's_images_already_included_eV": 1.99}}, {"line": "Si 2p3/2", "atom": "Si5", "which_is": "surface Si bonded to 3 N, and to Cl of the species", "atoms_like_it_with_itself": 1, "bond_lengths_ang": {"N": [1.69, 1.71, 1.76], "species Cl": [2.04]}, "height_over_the_clean_face's_outermost_heavy_atom_ang": 0.4, "binding_energy_eV": {"r²SCAN": 108.1, "HSE06": 108.18, "PBEsol": 107.95}, "shifts": [{"from": "the substrate's own line", "eV": {"r²SCAN": 0.71, "HSE06": 0.74, "PBEsol": 0.68}, "initial-state_part_in_r²SCAN_eV": 0.6, "final-state_part_in_r²SCAN_eV": 0.11}], "in_r²SCAN": {"bader_charge_without_and_with_the_hole_e": [3.06, 2.91], "correction_for_the_hole's_images_already_included_eV": 2.03}}], "agreement_of_the_functionals": {"shifts_whose_sign_they_agree_on": 6, "shifts_whose_sign_they_disagree_on": 0, "their_mean_span": "0.03 eV, or 4% of the shifts' mean size"}, "clean_face's_top_atoms'_binding_energies_in_r²SCAN_eV": ["N bonded to 2 Si, 0.0 Å deep: 400.91", "Si bonded to 3 N, 0.1 Å deep: 108.28", "N bonded to 3 Si, 0.4 Å deep: 403.96", "Si bonded to 4 N, 0.7 Å deep: 106.92", "Si bonded to 4 N, 0.6 Å deep: 108.38", "N bonded to 4 Si, 1.9 Å deep: 404.13"], "structure": {"about": "In Å, with z along the outward normal. The atoms with lines are numbered, and the rest of the species and the slab's nearest atoms follow.", "cell_ang": [[11.558, 0.0, 0.0], [-1.572, 11.451, 0.0], [0.0, 0.0, 19.0]], "atoms": ["Si1 0.00 0.00 0.00", "Cl2 -3.47 -1.88 0.76", "Cl3 1.19 1.46 0.87", "N4 0.17 0.18 -1.72", "Si5 -3.34 -1.63 -1.26", "H 0.49 -1.31 0.47", "H -1.38 0.26 0.44", "N -4.31 -2.76 -2.07", "Si 1.16 1.35 -2.45", "N -3.81 -0.05 -1.73", "Si -0.73 -0.83 -2.78", "N -1.66 -1.89 -1.70", "N 1.00 1.13 -4.15", "N -1.92 2.03 -1.72", "N 2.83 1.02 -2.06", "N -9.22 -1.70 -1.70", "N -1.88 0.00 -3.73", "N 0.23 -1.97 -3.69", "N 0.72 3.03 -2.22", "Si -1.10 -3.45 -1.89", "Si -5.34 0.41 -2.19", "Si -6.01 -2.52 -2.42", "Si -3.90 -4.42 -2.40", "Si -2.81 1.06 -2.67", "Si -10.01 -2.68 -2.72", "Si -1.05 3.19 -2.43", "Si -8.22 -0.65 -2.42", "N 0.53 -3.83 -1.73", "N -6.47 -0.82 -2.18", "N -2.16 -4.68 -2.06"]}, "run_times": ["the ground state of a slab in VASP, in PBEsol and then r²SCAN and then HSE06, with its answer to a field (101 atoms): 547 s on 16 vCPUs (Intel Xeon).", "a core hole of a slab in VASP, in PBEsol and then r²SCAN and then HSE06, 5 runs (101 atoms): 271 to 403 s each on 16 vCPUs (AMD EPYC, Intel Xeon)."]}